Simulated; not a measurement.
{"material": "amorphous Al₆₈Si₂₇Y₅ oxide", "family": "silicate, aluminate and oxynitride glasses", "design": {"Al": 68, "Mg": 0, "Sr": 0, "La": 0, "Y": 5, "Sc": 0, "Ta": 0, "Ti": 0, "nitrogen": 0}, "nominal_atomic_percent": {"Al": 25.81, "Si": 10.25, "Y": 1.9, "O": 62.05}, "method": "A learned potential (a NEP fitted to r²SCAN) cooled 16 melts of about 400 atoms from 3480 K at 7 K/ps in LAMMPS. Anions were kept from pairing in the melts, and any percentage of N in the name is of the anions. The densities and neighbours are the potential's, at 300 K, over the 16 that stayed amorphous. The mean coordination counts the anions around a cation, which lie within 2.4 Å of Al, 2.1 Å of Si and 3 Å of Y. The neighbours are counted in the same way. The rest are means over small cells, which the potential quenched faster. r²SCAN in the DFT code relaxed the atoms without spin, in a cell whose volume the potential had set, and HSE06 was run on the result. A gap lies between a cell's highest filled and lowest empty levels at Γ, so tail and defect states count. The formation energy is from the elements' crystals and O₂ and N₂ molecules, with no correction. The quench is many orders of magnitude faster than any real melt's, and the glass has no hydrogen or pores, so a deposited film may be denser or lighter. This composition may crystallise or unmix when it is really melted.", "check_against_measurements": {"summary": "This method's density was compared with 56 measurements on bulk silicate, aluminate and oxynitride glasses, of which 23 were new after the potential's last refit. It was 4% low on average and 11% low at worst, in the only glass with Ta, and a change between two glasses was off by 3.7% (root mean square). Only one glass had Ti, and every one with nitrogen also had Mg, Sr, Sc, Y or La. The number density is the same quantity over the known mean mass, so it has the same errors. No deposited film was compared, and nor was any gap, formation energy or coordination number.", "properties": {"density": {"bar": "met", "least_change_taken_as_resolved": "8%"}, "number density": {"bar": "met", "least_change_taken_as_resolved": "8%"}}}, "density_g_per_cm3": {"mean": 2.855, "standard_error": 0.007}, "atoms_per_nm3": {"mean": 80.154, "standard_error": 0.19}, "mean_coordination": {"mean": 4.394, "standard_error": 0.009}, "formation_energy_ev_per_atom": {"mean": -3.083, "standard_error": 0.005}, "r2scan_gap_ev": {"mean": 4.284, "standard_error": 0.058}, "hse06_gap_ev": {"mean": 5.384, "standard_error": 0.06}, "each_glass_density_g_per_cm3": [2.843, 2.874, 2.863, 2.876, 2.84, 2.865, 2.841, 2.894, 2.829, 2.874, 2.878, 2.84, 2.805, 2.883, 2.865, 2.808], "neighbours": {"Al": {"O": {"number": 4.375, "distance_angstrom": 1.817}}, "Si": {"O": {"number": 4.009, "distance_angstrom": 1.632}}, "Y": {"O": {"number": 6.744, "distance_angstrom": 2.391}}}, "small_cells": {"asked": 6, "relaxed": 6, "with_hse06": 6, "whose_relaxation_ended_early": 0, "with_crystalline_order": 0}, "run_times": ["a learned potential's quench at 7 K/ps in LAMMPS, 4 melts to a run, 4 runs (398 to 403 atoms): 2,782 to 4,896 s each on 4 vCPUs (AMD EPYC, Intel Xeon).", "a learned potential's quench of 6 small cells in LAMMPS (79 atoms): 224 s on 4 vCPUs (AMD EPYC).", "r²SCAN relaxation, 6 runs (79 to 82 atoms): 22 to 42 s each on 16 vCPUs (AMD EPYC).", "r²SCAN single point, 6 runs (79 to 82 atoms): 5 to 12 s each on 16 vCPUs (AMD EPYC).", "HSE06 single point, 6 runs (79 to 82 atoms): 18 to 23 s each on 16 vCPUs (AMD EPYC)."]}